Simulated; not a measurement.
{"formula": "ScNi4Pt", "space_group": "F-43m", "property": "electric field gradients and quadrupole couplings", "method": {"name": "r²SCAN", "program": "our DFT code", "known_error": "In our tests on 74 crystals, none a known magnet or with a U, 83 quadrupole couplings lay typically 10% from the measured ones, but small ones can be far off, and in four salts with nearly degenerate d orbitals Fe's Mössbauer splittings were mostly 1.6 to 3 times too large."}, "notes": ["The gradients are for atoms at rest. Vzz is the tensor's principal value of largest size. A coupling is the size of eQVzz/h, for the isotope's tabulated quadrupole moment Q (Stone, IAEA, INDC(NDS)-0833, 2021).", "Spin–orbit coupling is left out, which can move the gradients at and beside Pt. In our tests it moved some heavy elements' by next to nothing, and Bi's in Bi₂Se₃ by over half.", "The gradient at Ni is less sure than the known error says. In our repeats of gradients over 0.3 × 10²¹ V/m² that passed our other checks, our DFT code's and VASP's sizes differed by over a quarter at 17 of 48 sites of Ni and 12 of 44 of Ir, against 4% of all others.", "The gradients are those of the magnetic state, whose order, uneven filling of the orbitals or slight distortion can give a site a gradient or an asymmetry that the structure's symmetry forbids. Where it makes a site's atoms differ, the largest is given. An NQR line leaves out the hyperfine field of that order, which would split it.", "The remaining notes are on the crystal's structure and ground state.", "r²SCAN can give a metal moments that are too large, or that the real one lacks, and can choose the wrong order."], "structure": {"cell": {"a": 6.711}, "sites": [["Sc", "4a", 0, 0, 0], ["Ni", "16e", 0.6237, 0.6237, 0.6237], ["Pt", "4c", 0.25, 0.25, 0.25]], "relaxed_in": "r²SCAN", "starting_structure": "a calculated one from the Alexandria database"}, "values": {"sites": {"Sc": {"Vzz_1e21_V_per_m2": 0.0}, "Ni": {"Vzz_1e21_V_per_m2": 1.39, "asymmetry": 0.0, "Vzz_axis": "along ⟨111⟩", "isotope": "61Ni", "quadrupole_coupling_size_MHz": 5.44, "highest_NQR_line_MHz": 2.72}, "Pt": {"Vzz_1e21_V_per_m2": 0.0}}}, "ground_state": {"method": "r²SCAN", "program": "our DFT code", "energy_above_hull_meV_per_atom": 18, "magnetic_order": "ferromagnetic"}, "notes_on_the_results": {"notes": ["Among the atoms of Ni, Vzz lies along 4 different directions.", "By Löwdin's projections, Ni's d orbitals hold 8.84 electrons, and dxy + dx²−y² − (dxz + dyz)/2 − dz² is +0.13, with z along the axis of Vzz. These counts move charge from anions to cations, so they compare only between sites with like neighbours, and to about 0.03 electron. A positive imbalance makes Vzz more positive, but uneven p orbitals, which aren't counted, often outweigh it."]}, "run_times": {"this_property": ["Our DFT code, r²SCAN single point with electric field gradients, 2 runs (6 atoms, spin-polarised): 67 s (14×14×14 k-mesh) and 1.9 min (17×17×17 k-mesh) on 4 vCPUs (AMD EPYC).", "Our DFT code, r²SCAN single point (6 atoms, 12×12×12 k-mesh, spin-polarised): 58 s on 4 vCPUs (AMD EPYC).", "Together these used 16 vCPU-minutes."]}}